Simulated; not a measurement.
{"material": "amorphous Bi₄₉Ti₃₁Nb₂₀ oxide", "nominal_atomic_percent": {"Bi": 17.16, "Nb": 7.01, "O": 64.97, "Ti": 10.86}, "how_its_cells_were_made": "The learned potential PET-MAD-S 1.6 cooled 6 melts of about 100 atoms (starting temperature 3400 to 3900 K) at 75 to 85 K/ps, with its pressure corrected to DFT's, to 45% of their starting temperature, and then to 300 K in a few ps. VASP, in r²SCAN+rVV10 without spin, then relaxed each glass's atoms and volume at 0 K. Springs kept the hot anions from pairing. So fast a quench leaves more disorder than a real glass has, and the composition may really crystallise or unmix.", "cell": "Number 4 of 6. One cell's values scatter about the glass's.", "atoms_in_the_cell": {"Bi": 17, "Nb": 7, "O": 63, "Ti": 10}, "structure": {"method": "A learned potential's quench, last relaxed in r²SCAN+rVV10 by our DFT code.", "cubic_cell_side_angstrom": 11.203, "positions_angstrom": {"Bi": [[8.92, 4.36, 0.28], [5.87, 0.76, 7.73], [7.29, 2.91, 5.06], [9.05, 0.99, 9.13], [4.36, 4.13, 7.53], [5.89, 10.16, 0.09], [9.23, 11.18, 5.7], [4.1, 2.34, 2.99], [2.81, 3.96, 10.81], [9.52, 6.26, 4.84], [6.25, 8.46, 6.27], [2.56, 11.09, 9.54], [4.28, 7.36, 9.43], [2.63, 8.84, 6.33], [1.9, 4.57, 4.54], [8.59, 0.85, 1.74], [1.88, 1.27, 5.79]], "Nb": [[3.41, 6.34, 2.0], [11.06, 8.7, 8.37], [5.75, 10.5, 3.85], [11.15, 9.95, 2.55], [7.95, 8.85, 9.14], [7.15, 7.16, 2.61], [1.49, 5.87, 7.81]], "O": [[5.88, 3.5, 2.87], [1.92, 6.63, 3.17], [2.19, 2.66, 7.4], [7.63, 7.95, 0.83], [10.32, 9.8, 4.11], [4.51, 2.88, 0.7], [10.94, 0.66, 2.19], [3.41, 2.89, 5.03], [10.88, 6.73, 8.38], [6.78, 10.04, 7.65], [3.57, 8.17, 1.69], [0.18, 4.99, 6.59], [9.13, 1.63, 4.26], [2.82, 10.69, 7.31], [9.46, 8.18, 10.06], [0.77, 1.61, 9.78], [6.29, 8.83, 2.9], [1.86, 5.86, 0.74], [1.07, 2.9, 1.05], [11.04, 4.91, 3.03], [0.74, 9.82, 9.53], [1.94, 7.76, 8.19], [7.85, 10.47, 10.12], [2.98, 5.32, 8.96], [9.1, 7.32, 2.71], [3.3, 4.46, 2.79], [0.18, 8.13, 1.71], [10.21, 6.17, 0.6], [7.51, 7.44, 7.73], [5.53, 5.8, 8.55], [3.57, 9.62, 10.84], [6.19, 8.4, 9.83], [9.67, 1.41, 11.14], [1.82, 9.98, 2.93], [4.61, 9.92, 5.13], [4.31, 5.43, 0.36], [0.37, 9.14, 6.67], [5.79, 1.17, 4.08], [9.2, 2.94, 2.02], [7.12, 1.85, 9.15], [6.77, 3.74, 11.11], [9.83, 3.06, 8.32], [7.4, 10.28, 4.77], [4.46, 8.22, 7.45], [0.02, 1.27, 6.97], [2.69, 5.84, 6.36], [9.36, 9.58, 7.93], [7.51, 5.37, 1.59], [8.49, 5.22, 9.26], [5.1, 0.37, 9.85], [1.87, 0.13, 0.63], [0.6, 4.41, 8.97], [6.63, 1.1, 0.7], [0.64, 2.62, 4.38], [8.83, 5.46, 6.78], [7.71, 1.35, 6.56], [6.6, 4.06, 6.95], [5.35, 6.22, 2.48], [9.11, 4.19, 4.57], [4.48, 10.79, 2.21], [7.44, 6.66, 4.48], [4.52, 2.93, 9.29], [9.64, 9.83, 1.23]], "Ti": [[5.78, 4.52, 1.37], [0.43, 6.27, 1.84], [0.52, 2.55, 8.25], [7.28, 5.52, 7.94], [5.78, 2.2, 10.63], [9.45, 8.0, 0.85], [10.25, 3.12, 3.57], [10.04, 4.9, 8.09], [3.02, 9.97, 1.49], [0.47, 1.39, 0.53]]}}, "density": {"method": "The volume that VASP's r²SCAN+rVV10 gave after the learned potential's quench.", "known_error": "It was 4% from the measured density (root mean square) in 45 oxide glasses and dense films.", "g_per_cm3": 6.72}, "thermal_conductivity": {"method": "Calculated by the harmonic theory of Allen and Feldman, in r²SCAN+rVV10 without spin, by our plane-wave PAW DFT code. That relaxed the cell's atoms again at its volume, to 0.003 eV/Å, and found its force constants by perturbation theory, at 500 eV and Γ. They were interpolated to 4×4×4 wavevectors, with the long-ranged forces of the Born charges. A mode's diffusivity sums its couplings to the others by the heat flux, and we gave that sum's delta function a Gaussian's standard deviation of 1 meV, which is four spacings of the lower half of the modes. The modes have Bose–Einstein statistics, and the structure is frozen at every temperature. Anharmonicity, the long free paths of sound waves, any electrons' heat and a film's interfaces are left out.", "known_error": "It usually reads low, and it failed its check on films. For about 55 bulk oxide glasses at room temperature, it gave a median 0.8 of the measured value, and 0.65 to 1.1 for eight in ten. About a quarter of those were measured as diffusivities, which we multiplied by our own heat capacities. For 19 oxide and nitride films the median was 0.8 too, but that range was 0.5 to 1.6, and it predicted the changes between one laboratory's films no better than assuming none. In–Zn and In–Ga–Zn oxides read 0.45 to 0.75, and no oxide of Hf or Zr could be checked. Other temperatures are nearly unchecked, and the cold values can be much lower still, as Si₃N₄'s was at 100 K.", "at_300_k_w_per_m_k": 0.684, "along_x_y_and_z_at_300_k_w_per_m_k": [0.782, 0.707, 0.563], "by_temperature_w_per_m_k": {"100 K": 0.337, "150 K": 0.468, "200 K": 0.566, "250 K": 0.635, "300 K": 0.684, "400 K": 0.745, "500 K": 0.779, "600 K": 0.799}}, "dielectric_response": {"method": "Perturbation theory in r²SCAN+rVV10 by our DFT code, on a shifted 2×2×2 mesh, with the ions' part from the harmonic modes at Γ. One soft mode can dominate that part in a cell.", "known_error": "These weren't themselves checked against measurements. In 356 oxide cells both constants were a median 2% above those of a method in VASP, whose static constant erred by about 25% against measured oxides. That one was 1.6 to 1.8 times too high for five of nine films with much La or Zr, and only 0.4 to 0.6 of the four highest measured constants, those of Nb₂O₅, SrTa₂O₆, LaLuO₃ and a bismuth borate.", "electronic_dielectric_constant": 5.35, "static_dielectric_constant": 34.8, "mean_born_charges_e": {"Bi": 4.42, "Nb": 6.06, "O": -2.68, "Ti": 5.15}}, "run_times": ["r²SCAN+rVV10 relaxation, perturbation theory with a field and Allen–Feldman sums in our DFT code (97 atoms): 713 s on 16 vCPUs (AMD EPYC)."]}